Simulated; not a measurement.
{"formula": "(N2H5)2(C6O4Cl2)", "space_group": "P2_1/c", "property": "band gap", "method": {"name": "HSE06, without phonons or spin–orbit coupling, but for the values that name the coupling", "program": "dft", "known_error": ""}, "notes": ["HSE06's band edges were sought on its k-mesh, at points where the ground state's bands lie at or near their edges, and where its own levels pointed to a narrower gap. So a place that symmetry doesn't fix is usually taken from those bands, and is only rough.", "Coordinates of k are in the reciprocal axes of the conventional cell."], "structure": {"cell": {"a": 7.656, "b": 4.839, "c": 13.053, "beta": 100.64}, "sites": [["C", "4e", 0.0236, 0.2159, 0.0771], ["C", "4e", 0.1396, 0.5764, 0.4442], ["C", "4e", 0.1633, 0.16, 0.0248], ["H", "4e", 0.2821, 0.222, 0.2706], ["H", "4e", 0.3301, 0.5626, 0.8388], ["H", "4e", 0.3895, 0.5889, 0.1009], ["H", "4e", 0.4315, 0.6228, 0.6803], ["H", "4e", 0.4611, 0.1675, 0.9214], ["O", "4e", 0.2712, 0.6273, 0.4037], ["O", "4e", 0.3089, 0.216, 0.5373], ["N", "4e", 0.381, 0.0824, 0.2946], ["N", "4e", 0.484, 0.7321, 0.1351], ["Cl", "4e", 0.0493, 0.0162, 0.6678]], "relaxed_in": "r²SCAN+rVV10", "starting_structure": "a measured one from the Crystallography Open Database"}, "values": {"band_gap_eV": 2.43, "gap_type": "direct", "valence_top_at": "near k = (0.01, 0.47, 0.1)", "conduction_bottom_at": "near k = (0.01, 0.47, 0.1)", "least_direct_gap_eV": 2.43, "band_gap_with_spin_orbit_eV": 2.43}, "ground_state": {"method": "r²SCAN+rVV10", "program": "dft", "energy_above_hull_meV_per_atom": 303, "band_gap_eV": 1.66, "magnetic_order": "none"}, "notes_on_the_results": {"notes": ["The valence bands are as high at the zone-boundary point k = (0, 0.5, 0.5), to within 0.01 eV.", "Spin–orbit coupling doesn't change the gap in r²SCAN on this structure, and so is taken not to change HSE06's."]}, "run_times": {"this_property": ["HSE06 single point with band energies (52 atoms, 30 k-points, bands at 8 k-points): 71 s on 32 vCPUs (Intel Xeon).", "r²SCAN single point, 2 runs (52 atoms): 6 s (24 k-points) and 12 s (80 k-points) on 16 vCPUs (AMD EPYC).", "r²SCAN single point with band energies, 3 runs (52 atoms, 24 k-points): from 8 s (bands at 33 k-points) to 15 s (bands at 72 k-points) on 16 vCPUs (AMD EPYC), summing to 31 s.", "r²SCAN+SOC single point with band energies (52 atoms, 24 k-points, with a search for the band edges over many further k-points): 26 s on 16 vCPUs (AMD EPYC).", "Together these used 58 vCPU-minutes.", "Of these, the runs added for a study of the band edges with spin–orbit coupling (methods run: r²SCAN, r²SCAN+SOC) used 20 vCPU-minutes.", "A calculation may also rest on runs that weren't added for it."]}}